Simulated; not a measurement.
{"formula": "KNa2P", "space_group": "Pmmn", "property": "Bader charges", "method": {"name": "r²SCAN+rVV10, with Bader's analysis of the density", "program": "our DFT code", "known_error": "In our tests on over 100 crystals, our DFT code's and VASP's mean charges of an element differed by 0.01 e in the median, and by about 0.3 e at most, in perchlorates, where our DFT code's match a calculation with all the electrons."}, "notes": ["A Bader charge is not an oxidation state: in a salt it's usually smaller, and in an alloy it also counts how the atoms share the space.", "Our own script averages the atoms' charges, and gives any maximum of the density on a bond between two like atoms of a non-metal or metalloid to those atoms."], "caution": "The crystal's structure or ground state is in some doubt; see the notes after the results.", "values": {"mean_charges_e": {"K": 0.71, "Na": 0.75, "P": -2.21}, "mean_basin_volumes_Å3": {"K": 26.1, "Na": 12.2, "P": 59.4}}, "structure": {"origin_choice": 2, "cell": {"a": 4.912, "b": 6.455, "c": 6.925}, "sites": [["K", "2a", 0.25, 0.25, 0.0661], ["Na", "4e", 0.25, 0.023, 0.6186], ["P", "2b", 0.25, 0.75, 0.2835]], "relaxed_in": "r²SCAN+rVV10", "starting_structure": "a calculated one from the Alexandria database"}, "ground_state": {"method": "r²SCAN+rVV10", "program": "our DFT code", "energy_above_hull_meV_per_atom": 27, "magnetic_order": "none"}, "notes_on_the_results": {"notes": ["The remaining notes are on the crystal's structure and ground state.", "Another structure of this formula, one built by analogy with a form of KNa₂Sb, in space group Fm-3m, lies 11 meV per atom below the crystal.", "At its size, the gap in r²SCAN+rVV10 is typically 20 to 40% too narrow, by our tests, and can be under half the real one."]}, "run_times": {"this_property": ["Our DFT code, r²SCAN+rVV10 single point with Bader charges (8 atoms, 180 k-points): 16 s on 4 vCPUs (Intel Xeon)."]}}